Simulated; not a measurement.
{"film": "W", "face": "W(110)", "precursor": "WCl6", "co_reactants": ["HI", "H2"], "about": "A calculated cycle of thermal atomic layer deposition (ALD), in growth on one face of the film itself, so it says nothing of nucleation on another material. Its values are calculated, and use a measurement only where they say so. The precursor and the process may never have been tried, and volatility wasn't calculated. * marks an adsorbed species, (g) a gas and (s) a solid. Formulas show which atoms are joined, and no multiple bonds.", "caveat": "In rev-vdW-DF2's tests of this slab with Cl, CO and an adatom, a finer k-mesh than the energies' moved an energy of adsorption by up to 0.04 eV (2.1%), a wider cell (where the site was the same) by 0.010 eV (0.5%), and more held layers by 0.02 eV (0.8%), where the percentages are of those energies' mean size.", "series": ["Thermal ALD on W(110) with HI and then H2, in which the metal's precursor changes", "Thermal ALD on W(110) from WCl6, in which the co-reactant changes", "Thermal ALD from WCl6 and HI and then H2, in which the film or its face changes"], "conditions": "WCl6 at 10 Pa for 2 s, then HI at 100 Pa for 10 s, then H2 at 100 Pa for 10 s, each followed by 5 s in vacuum.", "method": {"slab": "The slab was cut from the crystal at rev-vdW-DF2's lattice (a = 3.172 Å), and is 6.7 Å thick, with its lowest 50% of atoms held.", "dft": "Plane-wave PAW DFT in our DFT code. Each adsorbed fragment and each step was calculated alone on a slab about 11 to 14 Å wide. Learned potentials proposed poses and paths, and rev-vdW-DF2 gave the structures and the adsorbates' harmonic vibrations. r²SCAN+rVV10, optB88-vdW and RPBE are single points on those. optB88-vdW is close kin to rev-vdW-DF2, so their agreement shows little. RPBE has no dispersion, and can leave a molecule unbound on those structures, which acts as a false barrier to its landing, so its kinetics means little for bulky precursors.", "network": "The steps were listed by rule: the loss of each ligand, the scissions of small fragments, chosen transfers of H and of ligands, and the ways to volatile products. A step outside that list may be faster. A metal complex or silane that any of our cycles doses is taken only in the pose in which it lands, even where a step makes it on the face. Some have a form that is lower by 0.2 to about 2 eV, so such a step can be far too slow.", "rates": "Harmonic transition-state theory, on the adsorbates' own modes less a saddle's lowest, with those under 50 cm⁻¹ raised to that, and ideal gases with their full entropy. There's no tunnelling, and equivalent paths count once. Diffusion and a molecule's landing in its adsorbed state are assumed to have no barrier. An atom joins or leaves a solid, with no barrier, as a bare adatom. On a flat face a lone one usually lies well above the solid, so the last ligand may leave more easily at a real step or island. A metal atom can also do so with one of the face's O, as at a kink, and in a further run with one halogen. Either can give etching, which may or may not be real. Where DFT's layers of a compound film's own elements, or of Al or Zn, gather into islands, atoms also pass straight between those and the solids, which can speed etching as well as growth, though a step's values are a lone adatom's. Other atoms first have to leave theirs.", "simulation": "Our own mean-field rate equations, with 15 sites a nm² and nothing fitted to measurements, ran from the clean face for up to 100 cycles. Residues can go on building up for thousands, so even a growth that isn't marked as still changing may later fall, or stop. By-products never return, one with a metal, Si or B but no C or H leaves no faster than its vapour pressure in that functional allows (where it isn't also a reactant, and the calculated solids and 100 Pa of O2 can make it up; RPBE's is often many powers of ten above the others', and can give false etching), and the face keeps its structure. In a cycle, residues stay on top and block the face, and a solid that their chemical potentials favour is only noted. The precursor was also run by itself, on the steps that all its cycles on this face share, and once more with its metal's carbides, nitrides, oxides and phosphides free to grow and one atomic layer of the film within reach. Any carbon of its own can also become graphite, with no barrier, in a third such run, and in no other. In those three its own O, and its N except on a nitride, are crowded as its other fragments are. No other solid has a surface of its own, so the model can miss the growth of an oxide that ends a real window. The cycles ended sooner only where they repeated exactly, or were very slow to integrate. Any others are marked as still changing if their deposit varied by over 5% plus 0.005 atoms a nm² in the last 30, unless they swing. A swing's mean can depend on the time steps. Bare foreign adatoms that are under 1e-20 a site name no solid, unless the face also holds islands of them, or bare carbon chains. A gas whose solids weren't calculated is assumed to have another halide's vapour pressure: WI3 takes WCl3's and WI4 takes WCl4's. In rev-vdW-DF2 at 300 °C, 37 pairs of one metal's like chlorides, bromides and iodides, of which at least one was under 100 Pa, differed by a mean 0.8 powers of ten (6% of the free energy of vaporisation), and Mo's and Rh's fluorides by up to 4.", "crowding": "A fragment's binding weakens as in DFT's layers of it, or of one with the same two or more atoms other than H, and steeply beyond the densest, which a small cell can make too sharp for a large ligand. Any other, and NH3, is raised by the layer's spreading pressure times its van der Waals footprint, and if it's volatile by at most its binding. Any attraction in DFT's layers is left out, unless single atoms gather into islands. A gas with a calculated vapour pressure counts as volatile above 1e-4 Pa, a sharp switch that can itself start or stop the growth. Only this cycle's own layers lend their curves, so another cycle on this face may crowd the same fragment differently. A molecule that may lie on top of the layer takes almost no room, so one that evaporates slowly can pile up past a layer. A metal complex's saddle is raised as its reactants are, and any other by the mean of its two sides. There are no hydrogen bonds between unlike species, so NH3 and H2O are hindered too much. In 5678 of our rev-vdW-DF2 calculations of a fragment or a saddle in a layer of another, made after this rule was chosen, the mean rise was 0.52 eV, and 0.80 eV by this rule, whose mean error was 0.50 eV (77% of the rises' mean size). 40% of those layers were of O, CO, Cl or F, and 75% on pure metals. A full layer can jam, since a step's products need their whole size in it, which can give a false lack of growth. Growth can be very sensitive to those sizes: making one residue 7% smaller cut one cycle's a hundredfold, and giving fragments that differ only in H their own sizes, in place of one, moved some onsets by over 200 K, in several functionals alike. The model also assumes that H crowds only H, that bare metal atoms crowd only each other, that a co-reactant's own O, N, halogen, Si, B, Al or Zn species crowd only each other (but for O beside a halide or oxide precursor), and that all the rest crowd each other. In DFT's layers those groups do crowd each other. The assumption stands in for a real layer's defects and for reactions on top of it, so the groups' amounts can add up to more than a real face holds. One further run has a single group."}, "checks_against_measurements": ["This model missed our pass mark against published processes (70% of each outcome right, and temperatures within 50 K, better than guessing their median and 75% in order). So did an earlier version, whose cases guided its changes. It ran at its own doses, on flat faces, and is fitted to no case, but wasn't built blind to any. Growth counted, self-limited or not, at any temperature that the paper tried, unless one foreign solid stayed favoured. The figures are rev-vdW-DF2's. Its new cases are too few for a pass. Of 6 processes that grew the metal, it grew it in 3, but all of those are just old cases with one more dose. In 6 that grew an oxide or a nitride, it grew no metal, but nothing else either. For 7 precursors, its temperatures of decomposition were a mean 219 K from the published ones (42% of the absolute temperature; +162 K with its sign), or 120 K (23%; +40 K) if their carbon can become graphite, against 85 K for guessing their median. Many of the published ones are only upper bounds, and one is disputed. On the old cases, which are no test of the changes, it grew the metal in 19 of the 24 that did (RPBE in 4, and rev-vdW-DF2 in 2 if every adsorbate crowds every other), and wrongly in 3 of the 11 that didn't. It was off by 78 K (16%; +58 K) in 18 lowest reported temperatures of growth, against 47 K for guessing, and by 267 K (50%; +255 K) in 8 of decomposition, or 126 K (24%; +37 K) with graphite, against 86 K. Temperatures outside 50 to 650 °C count as those ends, and without graphite 9 of the 15 precursors didn't decompose below 650 °C. Most of the processes that grew the metal burn the ligands of Ru, Rh or Ir, and none confirms the model's growth from a chloride, or of a silicide or an aluminide.", "The model also missed our pass mark on published processes for Co, Cu, Ni, Pt, W and four nitrides, with no silicide or aluminide among them. They were listed beforehand, but the model was then changed after runs on closely related cycles, and a few weren't calculated. In rev-vdW-DF2 it grew the metal in 13 of 15 that did (7 if every adsorbate crowds every other, and 4 in RPBE), though two of those were only a Cu precursor's own decomposition. The count stayed at 13 until more of nitrogen's steps were added, which made it 14, but that came after these results had been seen, so the gain is no test. It grew the metal in just 2 of 12 more that had been set aside as poorer tests. It grew a conducting nitride in 2 of 10 that did, and only from 450 °C. Of 28 that gave an oxide, another nitride or nothing, it wrongly grew the conductor in 11 (4 with that crowding), and nothing in 14. With O₂ or O₃ as the only co-reactant, all 12 processes of Co, Cu, Ni and W really gave oxides, but it gave the metal in 7. It was off by a mean 122 K (23% of the absolute temperature; +89 K with its sign) in 11 lowest reported temperatures of growth, most of all on the nitrides, against 79 K for guessing their median. In 11 temperatures of decomposition, many only bounds and none on Cu or Ni, it was off by 264 K (51%; +264 K), or 135 K (26%; +84 K) with graphite, against 66 K. Those figures count as 650 °C the 2 that didn't grow below that, and the 7 that didn't decompose (1 with graphite).", "Against the tabulated enthalpies of 26 whole reactions of 12 precursors (halides, carbonyls and RuO₄), for each molecule of precursor, the mean absolute error was 1.57 eV (47% of the mean size) in rev-vdW-DF2, 1.59 (47%) in r²SCAN+rVV10, 1.94 (57%) in optB88-vdW and 1.76 (52%) in RPBE. Every one was too far uphill in every method, so the methods' spread doesn't show this error. VASP repeated three of them in all but RPBE, and was a further 0.05 to 0.36 eV uphill (2% to 13% of the error). In rev-vdW-DF2, 93 differences between them of over 0.3 eV (5.1 on average) were 15% off, and 95% had the right sign. So rev-vdW-DF2 missed our pass mark (0.5 eV and 15%). For 3 that burn two precursors' ligands, the mean absolute error was 5.53 eV (8.9% of the mean size) in rev-vdW-DF2, 4.46 (7.1%) in r²SCAN+rVV10, 5.67 (9.1%) in optB88-vdW and 4.88 (7.8%) in RPBE. So rev-vdW-DF2 missed our pass mark (the same).", "Against 15 barriers of small molecules on Ru, Rh, Ir and NiAl, derived from measurements (three are those of functionals that match molecular beams, one of them RPBE), the mean absolute error was 0.41 eV (46% of the mean size) in rev-vdW-DF2, 0.50 (55%) in r²SCAN+rVV10, 0.35 (39%) in optB88-vdW and 0.16 (18%) in RPBE. On average rev-vdW-DF2 put the 7 from the gas 0.56 eV (77%) too low, the 5 splittings on the surface 0.29 eV (31%) too low and the 3 recombinations 0.28 eV (22%) too high. In rev-vdW-DF2, 29 differences between them of over 0.2 eV (0.87 on average) were 58% off, and 86% had the right sign. So rev-vdW-DF2 missed our pass mark (0.2 eV and 25%, with differences under 50% off and 85% right in sign). RPBE met it. Trends between faces are barely tested. No measured case had a halogen, a precursor or a large ligand, or was on Mo or a silicide.", "Against 9 binding energies of H, O and small molecules on Ru, Rh and Ir, derived from measurements, the mean absolute error was 0.33 eV (29% of the mean size) in rev-vdW-DF2, 0.49 (43%) in r²SCAN+rVV10, 0.33 (29%) in optB88-vdW and 0.29 (25%) in RPBE. In rev-vdW-DF2, all of them were too strong. RPBE's error is mostly that of NH₃ and two alkanes, which it binds too weakly or not at all. In rev-vdW-DF2, 7 differences between them of over 0.2 eV (0.61 on average) were 25% off, and 100% had the right sign. So rev-vdW-DF2 missed our pass mark (0.2 eV and 25%, with differences under 50% off and 85% right in sign). Trends between faces are barely tested. No measured case had a halogen, a precursor or a large ligand, or was on Mo or a compound."], "this_network": {"fragments": 19, "steps": {"with a saddle": 13, "with no saddle on their lowest proposed path": 1, "with an estimated top": 3, "dropped, since a fragment of theirs falls apart by itself": 2, "left out for want of a value": 1}, "layers": 3, "left_out": ["H2* + Cl* → HCl* + H*"]}, "how_steps_are_given": "Each functional's list is the reaction energy and the barrier (electronic, in eV), and log10 of the rate constant per second at 200, 300 and 400 °C. All are for the bare face, and count from reactants that lie apart, so crowding changes them. A rate is the constant times each reactant's coverage, and a landing's is for one site at its dose's pressure. The bonds and the prefactor are rev-vdW-DF2's, and the prefactor goes with the electronic barrier at 300 °C. The lists of fastest steps rank only scissions, chosen transfers and desorption, and not additions or most other reverse steps, which may be faster.", "cycle": {"simulation": "rev-vdW-DF2's at 350 °C", "outcome": "self-limited growth", "its last cycle's balance for each W atom, to two figures, without traces but with side reactions, which an endless supply of gas can make huge": "17 WCl6(g) + 98 HI(g) → W(s) + 16 WCl5(g) + 0.18 WCl4(g) + 6.7 Cl2(g) + 45 H2(g) + 49 I2(g) + 8.5 HCl(g) + 0.19 I(g)", "doubt": "For its gases to leave at 350 °C, the model's crowding has to weaken their binding: I2's by at least 2.9 eV, WCl5's by at least 3.3 eV and Cl2's by at least 3.5 eV. On a real face they may stay, or react in another way.", "route": "One closed route along that cycle's net flows, for one unit of W. Others run beside it, so its net reaction needn't be the balance. On balance this route takes up no H2.", "net": {"reaction": "WCl6(g) + 6 HI(g) → W(s) + 3 I2(g) + 6 HCl(g)", "electronic energy, and free energy at 200, 300 and 400 °C with each gas at 1 bar, in eV": {"rev-vdW-DF2": [1.32, 0.12, -0.16, -0.42], "r²SCAN+rVV10": [1.44, 0.23, -0.04, -0.31], "optB88-vdW": [1.55, 0.34, 0.07, -0.2], "RPBE": [0.97, -0.24, -0.78]}, "by_other_methods": {"about": "Enthalpy at 298 K, partly from measurement. The gases and the solid's free atoms are in each method, in Gaussians, with rev-vdW-DF2's vibrations. The atoms condense by their elements' measured enthalpies of sublimation (CRC Handbook, 2000), and a compound forms from its elements in rev-vdW-DF2. It has no spin–orbit coupling, whose lowering of a heavy atom would put deposition further downhill. No rate or simulation uses it. Against the tabulated enthalpies of 12 reductions of gaseous halides and oxides by H₂, the mean absolute error was 0.46 eV (20% of the mean size) in ωB97M-V, 0.55 (23%) in ωB97M(2) and 0.35 (15%) in CCSD(T). So ωB97M-V missed our pass mark (0.5 eV and 15%). On the 26 reactions by which the slabs' methods were checked, the mean absolute error was 0.72 eV (21% of the mean size) in ωB97M-V, 0.85 (25%) in ωB97M(2) and 0.32 (9.4%) in CCSD(T). On the 3 that burn ligands, the mean absolute error was 1.68 eV (2.7% of the mean size) in ωB97M-V, 1.68 (2.7%) in ωB97M(2) and 0.32 (2.1%) in CCSD(T) (on the 1 that gave a value). No scored case had Rh or Ir.", "enthalpy_at_25_°C_eV": {"CCSD(T)": 0.45, "ωB97M-V": 0.07, "ωB97M(2)": 0.83}}}, "doses": [{"dose": "WCl6", "sum": "WCl6(g) → W(s) + 6 Cl*", "steps": [{"step": "WCl6(g) → WCl6*", "rev-vdW-DF2": [-3.15, 0.0, 3.6, 3.6, 3.5], "r²SCAN+rVV10": [-3.8, 0.0, 3.6, 3.6, 3.5], "optB88-vdW": [-3.18, 0.0, 3.6, 3.6, 3.5], "RPBE": [-1.64, 0.0, 3.6, 3.6, 3.5]}, {"step": "WCl6* → WCl4* + 2 Cl*, with no saddle by assumption", "note": "Many starts of WCl6* fell apart as they relaxed on the learned potential PET-MAD, so the simulation lets it split and rejoin with no saddle, beside any path that has one. DFT didn't test that.", "reaction_energy_eV": {"rev-vdW-DF2": -4.83, "r²SCAN+rVV10": -5.08, "optB88-vdW": -4.57, "RPBE": -3.95}}, {"step": "WCl4* → WCl3* + Cl*", "note": "In DFT further bonds parted beyond its top.", "rev-vdW-DF2": [-0.52, 0.02, 12.6, 12.6, 12.6], "r²SCAN+rVV10": [-0.58, 0.0, 12.8, 12.8, 12.8], "optB88-vdW": [-0.53, 0.03, 12.5, 12.5, 12.6], "RPBE": [-0.84, 0.07, 12.1, 12.2, 12.3], "bonds_at_the_saddle": "W–Cl 2.79 Å", "log10_prefactor": 12.8}, {"step": "WCl3* → WCl2* + Cl*", "rev-vdW-DF2": [-0.89, 0.41, 8.5, 9.3, 9.8], "r²SCAN+rVV10": [-1.0, 0.43, 8.3, 9.1, 9.6], "optB88-vdW": [-0.84, 0.41, 8.5, 9.3, 9.8], "RPBE": [-0.68, 0.56, 6.9, 7.9, 8.6], "bonds_at_the_saddle": "W–Cl 2.46 Å", "log10_prefactor": 12.8}, {"step": "WCl2* → WCl* + Cl*", "rev-vdW-DF2": [0.08, 0.74, 5.3, 6.7, 7.7], "r²SCAN+rVV10": [-0.05, 0.8, 4.7, 6.2, 7.3], "optB88-vdW": [0.09, 0.75, 5.3, 6.7, 7.7], "RPBE": [-0.1, 0.79, 4.8, 6.3, 7.3], "bonds_at_the_saddle": "W–Cl 3.09 Å", "log10_prefactor": 13.2}, {"step": "WCl* → W* + Cl*", "rev-vdW-DF2": [-0.03, 0.47, 7.5, 8.4, 9.0], "r²SCAN+rVV10": [-0.03, 0.55, 6.6, 7.6, 8.3], "optB88-vdW": [0.03, 0.49, 7.3, 8.2, 8.8], "RPBE": [0.32, 0.77, 4.3, 5.7, 6.7], "bonds_at_the_saddle": "W–Cl 2.92 Å", "log10_prefactor": 12.5}, {"step": "W* → W(s)", "reaction_energy_eV": {"rev-vdW-DF2": -1.3, "r²SCAN+rVV10": -1.36, "optB88-vdW": -1.22, "RPBE": -1.2}}]}, {"dose": "HI", "sum": "6 HI(g) + 6 Cl* → 3 I2(g) + 6 HCl(g)", "steps": [{"step": "HI(g) → HI*", "times": "6", "rev-vdW-DF2": [-0.84, 0.0, 4.9, 4.8, 4.8], "r²SCAN+rVV10": [-0.99, 0.0, 4.9, 4.8, 4.8], "optB88-vdW": [-0.79, 0.0, 4.9, 4.8, 4.8], "RPBE": [-0.26, 0.0, 4.9, 4.8, 4.6]}, {"step": "Cl* + HI* → HCl* + I*", "times": "6", "rev-vdW-DF2": [-0.02, 0.21, 10.8, 11.1, 11.4], "r²SCAN+rVV10": [-0.02, 0.24, 10.5, 10.9, 11.1], "optB88-vdW": [-0.05, 0.21, 10.8, 11.2, 11.4], "RPBE": [-0.16, 0.24, 10.5, 10.9, 11.1], "bonds_at_the_saddle": "I–H 1.85 Å, H–Cl 1.71 Å", "log10_prefactor": 13.0}, {"step": "HCl* → HCl(g)", "times": "6", "rev-vdW-DF2": [0.34, 0.34, 10.9, 11.4, 11.7], "r²SCAN+rVV10": [0.43, 0.43, 10.0, 10.6, 11.1], "optB88-vdW": [0.35, 0.35, 10.8, 11.3, 11.6], "RPBE": [-0.07, 0.0, 13.0, 13.1, 13.1], "log10_prefactor": 14.4}, {"step": "2 I* → I2(g)", "times": "3", "note": "No minimum was found for I2*, whose pieces stand for it.", "rev-vdW-DF2": [5.04, 5.04, -37.0, -27.8, -21.4], "r²SCAN+rVV10": [5.61, 5.61, -43.1, -32.9, -25.7], "optB88-vdW": [4.92, 4.92, -35.7, -26.8, -20.5], "RPBE": [4.01, 4.01, -26.1, -18.8, -13.7], "log10_prefactor": 16.5}]}]}, "competing_reactions": {"fastest_steps_of_each_reactant_and_ligand": {"WCl6*": [{"step": "WCl6* → WCl4* + 2 Cl*, with no saddle by assumption", "values": "as above"}, {"step": "WCl6* → WCl5* + Cl*", "rev-vdW-DF2": [-3.97, 0.14, 11.3, 11.6, 11.7], "r²SCAN+rVV10": [-4.12, 0.13, 11.4, 11.7, 11.8], "optB88-vdW": [-3.73, 0.11, 11.7, 11.9, 12.0], "RPBE": [-3.22, 0.0, 13.0, 13.1, 13.0], "bonds_at_the_saddle": "W–Cl 3.34 Å", "log10_prefactor": 12.8}, {"step": "WCl6* + H* → WCl5* + HCl*", "note": "Its top isn't a converged saddle, but is held where a learned potential's was. In DFT further bonds parted beyond its top.", "rev-vdW-DF2": [-1.59, 7.3, 8.2, 8.9], "r²SCAN+rVV10": [-1.48, 0.39, 8.5, 9.2, 9.8], "optB88-vdW": [-1.42, 0.52, 7.1, 8.1, 8.8], "RPBE": [-1.04, 0.42, 8.2, 9.0, 9.6], "log10_prefactor": 12.7}, {"step": "WCl6* → WCl6(g)", "rev-vdW-DF2": [3.15, 3.15, -17.0, -11.4, -7.4], "r²SCAN+rVV10": [3.8, 3.8, -24.0, -17.1, -12.3], "optB88-vdW": [3.18, 3.18, -17.4, -11.7, -7.7], "RPBE": [1.64, 1.64, -1.0, 1.9, 3.8], "log10_prefactor": 16.3}], "HI*": [{"step": "HI* → H* + I*", "rev-vdW-DF2": [-2.4, 0.02, 12.6, 12.6, 12.6], "r²SCAN+rVV10": [-2.66, 0.01, 12.7, 12.7, 12.7], "optB88-vdW": [-2.37, 0.03, 12.5, 12.5, 12.6], "RPBE": [-2.34, 0.05, 12.3, 12.4, 12.4], "bonds_at_the_saddle": "I–H 1.75 Å", "log10_prefactor": 12.8}, {"step": "Cl* + HI* → HCl* + I*", "values": "as above"}, {"step": "HI* → HI(g)", "rev-vdW-DF2": [0.84, 0.84, 6.5, 8.0, 9.0], "r²SCAN+rVV10": [0.99, 0.99, 5.0, 6.7, 7.9], "optB88-vdW": [0.79, 0.79, 7.1, 8.4, 9.4], "RPBE": [0.26, 0.26, 12.8, 13.1, 13.1], "log10_prefactor": 15.4}], "H2*": [{"step": "H2* → 2 H*", "rev-vdW-DF2": [-1.03, 0.04, 13.0, 13.1, 13.0], "r²SCAN+rVV10": [-1.21, 0.02, 13.0, 13.1, 13.1], "optB88-vdW": [-1.0, 0.06, 12.9, 12.9, 12.9], "RPBE": [-1.01, 0.05, 13.0, 13.0, 13.0], "bonds_at_the_saddle": "H–H 1.05 Å", "log10_prefactor": 13.4}, {"step": "H2* → H2(g)", "rev-vdW-DF2": [0.43, 0.43, 10.3, 11.0, 11.5], "r²SCAN+rVV10": [0.58, 0.58, 8.8, 9.7, 10.4], "optB88-vdW": [0.37, 0.37, 11.0, 11.5, 11.9], "RPBE": [0.25, 0.25, 12.2, 12.6, 12.8], "log10_prefactor": 14.8}]}, "the_precursor_alone": {"about": "One dose and purge of the precursor on the clean face at 400 °C, in rev-vdW-DF2's simulation.", "gases_given_off_less_taken_up_per_nm2": {"WCl6(g)": -16, "WCl5(g)": 14, "Cl2(g)": 6.8, "WCl4(g)": 0.17}, "left_on_each_nm2": {"Cl*": 10}, "doubt": "For its gases to leave at 400 °C, the model's crowding has to weaken their binding: WCl5's by at least 3.1 eV and Cl2's by at least 3.4 eV. On a real face they may stay, or react in another way.", "one_of_its_routes": "WCl6(g) → WCl5(g) + 1/2 Cl2(g)", "steps": [{"step": "WCl6(g) → WCl6*", "values": "as above"}, {"step": "WCl6* → WCl5* + Cl*", "values": "as above"}, {"step": "WCl5* → WCl5(g)", "rev-vdW-DF2": [5.7, 5.7, -41.7, -31.3, -24.0], "r²SCAN+rVV10": [6.14, 6.14, -46.4, -35.2, -27.3], "optB88-vdW": [5.54, 5.54, -40.0, -29.9, -22.8], "RPBE": [3.6, 3.6, -19.3, -12.8, -8.3], "log10_prefactor": 18.8}, {"step": "2 Cl* → Cl2(g)", "times": "1/2", "note": "No minimum was found for Cl2*, whose pieces stand for it.", "rev-vdW-DF2": [5.7, 5.7, -43.9, -33.5, -26.2], "r²SCAN+rVV10": [6.27, 6.27, -50.1, -38.6, -30.5], "optB88-vdW": [5.64, 5.64, -43.4, -33.0, -25.8], "RPBE": [4.76, 4.76, -34.0, -25.3, -19.2], "log10_prefactor": 16.6}]}, "by_thermodynamics": {"about": "Each reactant's most favourable overall reaction by itself or with the film, whatever its rate, among the calculated solids and this network's gases, by rev-vdW-DF2's free energy at 300 °C.", "WCl6": {"reaction": "W(s) + WCl6(g) → 2 WCl3(s)", "electronic energy, and free energy at 200, 300 and 400 °C with each gas at 1 bar, in eV": {"rev-vdW-DF2": [-1.17, -0.21, -0.03, 0.16], "r²SCAN+rVV10": [-1.44, -0.48, -0.29, -0.11], "optB88-vdW": [-1.47, -0.32, -0.14], "RPBE": [0.65, 1.61, 1.8, 1.98]}}, "HI": {"reaction": "1/2 W(s) + HI(g) → 1/2 WI2(s) + 1/2 H2(g)", "electronic energy, and free energy at 200, 300 and 400 °C with each gas at 1 bar, in eV": {"rev-vdW-DF2": [-0.63, -0.16, -0.07, 0.02], "r²SCAN+rVV10": [-0.69, -0.21, -0.12, -0.03], "optB88-vdW": [-0.75, -0.27, -0.18, -0.09], "RPBE": [-0.26, 0.22, 0.31, 0.4]}, "agreement": "The functionals disagree on the sign at 300 °C, where they differ by up to 0.49 eV, or 288% of its mean size."}, "H2": "none"}, "decomposition_in_the_gas": {"method": "Single points in Gaussian bases in our DFT code, on PBE0-D3(BJ) structures, for the single steps that a search with the learned potential OrbMol-v2 found likeliest. Saddles have transition-state theory's rates, and bonds that break without one a ceiling, from rejoining at every collision. The rates are for 10 Pa of the vapour in 100 Pa of N2, and are forward ones alone, so less is lost where the products rejoin. Surfaces, chains and routes of several steps aren't counted, and can be far faster. Against 5 measured rates of silanes' and aluminium alkyls' eliminations at high pressure, the rates were off by a mean factor of 18.1 in ωB97M-V, 19.8 in PBE0-D3(BJ) and 86.0 in r²SCAN-D4. As free-energy barriers, in ωB97M-V, 8 differences between them of over 0.2 eV (0.68 on average) were 29% off, and 100% had the right sign. So ωB97M-V missed our pass mark (tenfold, with differences under 50% off and 85% right in sign). No transition metal's rate was checked, nor the slowing at low pressure. These rates aren't in the simulation.", "WCl6": {"fastest_at_400_°C": "WCl6 → WCl5 + Cl", "log10 of a ceiling on the calculated channels' forward rate per second at 200, 300 and 400 °C": {"ωB97M-V": [-2.4, 0.5, 2.3], "PBE0-D3(BJ)": [-5.5, -1.7, 0.7], "r²SCAN-D4": [-8.5, -4.0, -1.0], "ωB97M(2)": [-4.7, -1.1, 1.1], "CCSD(T)": [-3.7, -0.4, 1.6]}}, "HI": {"fastest_at_400_°C": "HI → H + I", "log10 of a ceiling on the calculated channels' forward rate per second at 200, 300 and 400 °C": {"ωB97M-V": [-24.1, -18.8, -15.0], "PBE0-D3(BJ)": [-24.3, -18.9, -15.1], "r²SCAN-D4": [-24.6, -19.2, -15.3], "ωB97M(2)": [-24.9, -19.4, -15.6], "CCSD(T)": [-25.1, -19.6, -15.7]}}, "H2": {"fastest_at_400_°C": "H2 → 2 H", "log10 of a ceiling on the calculated channels' forward rate per second at 200, 300 and 400 °C": {"ωB97M-V": [-39.8, -31.6, -25.8], "PBE0-D3(BJ)": [-38.0, -30.1, -24.5], "r²SCAN-D4": [-39.4, -31.3, -25.6], "ωB97M(2)": [-39.8, -31.6, -25.8], "CCSD(T)": [-40.2, -31.9, -26.1]}}}}, "simulated_growth": {"about": "Simulated every 25 °C. Growth is the metal's atoms a nm² in the last cycle, and counts from 0.15. It's unlimited, as in chemical vapour deposition, if it's over 30 or if a dose of the precursor by itself still deposits over a quarter as much after 200 to 1,900 s of it, on the shared steps, which lack any traps or routes that this cycle's add. That deposit may then still be changing, by tenfold or more. What one reactant deposits otherwise is named at about that share, and etching is a net loss of the metal. Such rates assume an endless supply of gas. Self-limited growth needn't be saturated, since the cycle may clear the residues that stop a reactant by itself. A window is where growth is self-limited, the metal's share of the deposit is within 9 at.% of the film's, the precursor doesn't go on depositing with its residues, and no foreign solid is named. One is named only if it's favoured at the end of every dose (in unlimited growth, of the precursor's), among the elements and the incomplete set of compounds, nearly all binary, that were calculated. The face also has to hold over one atom a nm² of each of its foreign elements, even if only in whole ligands, so a solid may be favoured within a window too. Of several, the one that gains most for each of its atoms is named, though another may be more stable. All four functionals put every checked deposition from a halide, a carbonyl or RuO4 too far uphill, by about half of its enthalpy's mean size, so a lack of growth, or etching, may be false even where they agree.", "doubt": "WCl5 leaves as fast as its vapour pressure in the model allows at 50 to 75 °C in optB88-vdW. That rate is an upper bound, and the pressure can be several powers of ten off, so any etching, onset or end of growth there is unsure.", "rev-vdW-DF2": {"outcomes": {"50 to 250 °C": "no growth of W", "275 to 650 °C": "self-limited growth"}, "°C": [100, 150, 200, 250, 300, 350, 400], "W in a cycle": [0, 0, 0, 0.085, 0.48, 0.64, 0.82], "W from the precursor alone": [0, 0, 0, 0, 0, 0, 0], "at_250_°C_where_the_cycles_give_no_growth": {"left_on_each_nm2": {"I*": 7.0, "Cl*": 6.7, "H*": 0.077}, "most_limiting_step": "WCl* → W* + Cl*, in the dose and purge of WCl6. Its barrier on the bare face is 0.47 eV. Made ten times faster both ways, it raises the growth a few cycles later from 0.085 to 0.28, the most of 12 tried that pile up no residue. Over the last 20 of 200 more cycles the mean growth is 0.28 with that haste, and 0.085 without. It makes a bare adatom, which real growth may not need."}}, "r²SCAN+rVV10": {"outcomes": {"50 to 275 °C": "no growth of W", "300 to 650 °C": "self-limited growth"}, "°C": [100, 150, 200, 250, 300, 350, 400], "W in a cycle": [0, 0, 0, 0.01, 0.23, 0.6, 0.7], "W from the precursor alone": [0, 0, 0, 0, 0, 0, 0], "at_275_°C_where_the_cycles_give_no_growth": {"left_on_each_nm2": {"Cl*": 7.5, "I*": 7.0, "H*": 3.2}, "most_limiting_step": "Cl* + HI* → HCl* + I*, in the dose and purge of HI. Its barrier on the bare face is 0.24 eV. Made ten times faster both ways, it raises the growth a few cycles later from 0.059 to 0.3, the most of 14 tried that pile up no residue. Over the last 20 of 200 more cycles the mean growth is 0.3 with that haste, and 0.059 without."}}, "optB88-vdW": {"outcomes": {"50 to 250 °C": "no growth of W", "275 to 625 °C": "self-limited growth", "650 °C": "etching"}, "°C": [100, 150, 200, 250, 300, 350, 400], "W in a cycle": [0, 0, 0, 0.038, 0.46, 0.61, 0.76], "W from the precursor alone": [0, 0, 0, 0, 0, 0, 0], "at_250_°C_where_the_cycles_give_no_growth": {"left_on_each_nm2": {"Cl*": 7.3, "I*": 7.0}, "most_limiting_step": "Cl* + HI* → HCl* + I*, in the dose and purge of HI. Its barrier on the bare face is 0.21 eV. Made ten times faster both ways, it raises the growth a few cycles later from 0.038 to 0.19, the most of 12 tried that pile up no residue. Over the last 20 of 200 more cycles the mean growth is 0.19 with that haste, and 0.038 without."}}, "RPBE": {"outcomes": {"50 to 250 °C": "no growth of W", "275 to 400 °C": "self-limited growth", "425 °C": "no growth of W", "450 to 650 °C": "etching"}, "°C": [100, 150, 200, 250, 300, 350, 400], "W in a cycle": [0, 0, 0, 0.066, 0.37, 0.69, 0.39], "W from the precursor alone": [0, 0, 0, 0, 0, -0.012, -0.24], "at_250_°C_where_the_cycles_give_no_growth": {"left_on_each_nm2": {"I*": 5.4, "Cl*": 5.2}, "most_limiting_step": "WCl* → W* + Cl*, in the dose and purge of WCl6. Its barrier on the bare face is 0.77 eV. Made ten times faster both ways, it raises the growth a few cycles later from 0.066 to 0.3, the most of 15 tried that pile up no residue. Over the last 20 of 200 more cycles the mean growth is 0.3 with that haste, and 0.066 without. It makes a bare adatom, which real growth may not need."}}, "rev-vdW-DF2, if every adsorbate crowds every other": {"50 to 325 °C": "no growth of W", "350 to 650 °C": "self-limited growth"}, "rev-vdW-DF2, if a metal atom can join or leave the film with one halogen, as at a kink": {"50 to 200 °C": "no growth of W", "225 to 600 °C": "self-limited growth", "625 to 650 °C": "etching"}}, "one_simulated_cycle": {"about": "Cycle 4 of rev-vdW-DF2's simulation at 350 °C, on each nm². Only the largest amounts are given.", "doses": [{"dose": "WCl6", "gases_given_off_less_taken_up": {"WCl6(g)": -11, "WCl5(g)": 9.9, "Cl2(g)": 4.3, "WCl4(g)": 0.12}, "left_after_its_purge": {"Cl*": 10, "I*": 7.0}}, {"dose": "HI", "gases_given_off_less_taken_up": {"HI(g)": -63, "I2(g)": 31, "H2(g)": 29, "HCl(g)": 5.5, "I(g)": 0.12}, "left_after_its_purge": {"I*": 7.0, "Cl*": 5.1}}, {"dose": "H2", "gases_given_off_less_taken_up": {"HI(g)": 0.017, "H2(g)": -0.012, "HCl(g)": 0.0072}, "left_after_its_purge": {"I*": 7.0, "Cl*": 5.0}}]}, "simulated_window_up_to_400_°C": {"rev-vdW-DF2": "275 to 400 °C", "r²SCAN+rVV10": "300 to 400 °C", "optB88-vdW": "275 to 400 °C", "RPBE": "275 to 400 °C", "agreement": "All have one, and share 300 to 400 °C.", "rev-vdW-DF2, if every adsorbate crowds every other": "350 to 400 °C", "rev-vdW-DF2, if the steps whose tops weren't found have no barrier": "275 to 400 °C", "rev-vdW-DF2, if a metal atom can join or leave the film with one halogen, as at a kink": "225 to 400 °C", "caveat": "Within rev-vdW-DF2's window, a long dose of the precursor by itself favours solid WCl3. It might go on decomposing on that solid, which the model can't show, so a real window may end far lower.", "solids_within_a_cycle": "At 350 °C rev-vdW-DF2 favours solid WCl3 after WCl6, by 0.16 eV an atom. The model keeps such atoms on top, for another dose to remove, so a real film may be less pure, or that solid."}}